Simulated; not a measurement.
{"formula": "CuGaSe2", "space_group": "I-42d", "property": "the band gap in LAK, TASK, mTASK or HLE17, semilocal stand-ins for a hybrid", "method": {"name": "a meta-GGA made for gaps, starting from the crystal as relaxed in r²SCAN", "program": "VASP 6.6.1", "settings": {"functional": "mTASK"}, "run_in": "mTASK", "in_general": "Each meta-GGA is self-consistent on the ground state's structure and magnetic order, without spin–orbit coupling. In our tests against measured gaps, mean errors for s–p semiconductors and wide-gap insulators were: TASK +0.1 and −0.5 eV, mTASK +0.4 and +0.5, LAK −0.2 and −2.4, HLE17 −0.3 and −1.7, and r²SCAN −0.6 and −2.5. All were low for oxides with empty d shells, and TASK averaged −0.7 in oxides and fluorides. VASP gives the levels, and our own scripts find the band edges. Any check in GPAW calls Libxc through a wrapper of our own for LAK and HLE17, and makes some of its PAW files afresh."}, "structure": {"cell": {"a": 5.608, "c": 11.097}, "sites": [["Cu", "4a", 0, 0, 0], ["Ga", "4b", 0, 0, 0.5], ["Se", "8d", 0.2464, 0.25, 0.125]], "relaxed_in": "r²SCAN", "starting_structure": "a measured one from the Crystallography Open Database"}, "values": {"band_gap_in_mTASK_in_eV": 1.11, "excess_of_the_least_direct_gap_over_the_band_gap_in_mTASK_in_eV": 0}, "notes_on_the_results": {"notes": ["Band gap in mTASK, by VASP, on the structure that r²SCAN gave: 1.11 eV, direct, at Γ.", "Band gap in r²SCAN itself, by our DFT code in the ground state: 0.57 eV, direct, at Γ."]}, "run_times": {"this_calculation": ["VASP, mTASK ground state and band-edge search (8 atoms, 5×5×5 k-mesh): 6.2 min on 16 vCPUs (AMD EPYC)."]}}